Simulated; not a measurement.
{"formula": "LiCuF4", "space_group": "P2_1/c", "property": "refractive index and optical absorption", "method": {"name": "r²SCAN by independent particles, moved to HSE06's gap, without excitons, local fields, phonons or spin–orbit coupling", "program": "dft"}, "notes": ["The onsets share the error of HSE06's gap. In our one test on a compound with trivalent Cu, Ag or Au, the mixed-valent AgO, HSE06's gap was a few tenths of an eV narrower than the measured one, though it often overstates other metals' gaps between d levels.", "Coordinates of k are in the reciprocal axes of the conventional cell.", "The remaining notes are on the crystal's structure and ground state.", "In our tests on oxides and fluorides of Cu or Ag that is beyond divalent, the gap in r²SCAN was typically 45 to 65% narrower than HSE06's, which may itself be too wide."], "caution": "Some of these results are doubtful; see the notes after them.", "values": {"refractive_index_at_long_wavelengths": 1.82, "electronic_permittivity": 3.33, "refractive_index_at_589_nm": 1.95, "refractive_index_at_589_nm_by_polarisation": {"at 9° from a": 1.78, "along b": 1.93, "nearly perpendicular to the ab plane": 2.13}, "birefringence_at_long_wavelengths": 0.239, "birefringence_at_589_nm": 0.353, "abbe_number": 7.2, "onset_of_direct_absorption_at_1_per_μm_eV": 3.46, "onset_above_band_gap_eV": 0.18, "onset_of_direct_absorption_at_10_per_μm_eV": 3.46, "direct_absorption_at_589_nm_per_μm": 0, "efficiency_of_an_ideal_solar_cell_0.5_μm_thick_by_direct_absorption_percent": 1.4}, "structure": {"cell": {"a": 5.562, "b": 4.719, "c": 5.785, "beta": 119.79}, "sites": [["Li", "2a", 0, 0, 0], ["Cu", "2d", 0.5, 0, 0.5], ["F", "4e", 0.1835, 0.1906, 0.3619], ["F", "4e", 0.3458, 0.7085, 0.7063]], "relaxed_in": "r²SCAN", "starting_structure": "a calculated one from the Materials Project"}, "ground_state": {"method": "r²SCAN", "program": "dft", "energy_above_hull_meV_per_atom": 56, "magnetic_order": "none"}, "notes_on_the_results": {"notes": ["The shift to HSE06's gap, of 2.23 eV, is probably set by d or f levels. It would then be false for the other transitions, and this spectrum far from the real one.", "Every transition is moved up by 2.23 eV, which makes the least direct gap 3.46 eV, as in HSE06. The band gap in HSE06 is 3.28 eV, and without phonons nothing is absorbed between the two.", "The transition across r²SCAN's least direct gap, at a point near k = (0.1, 0.08, 0.3), is weak: its Kane energy 2|p|²/m is 0.20 eV, as a mean over polarisations. No transition at that point up to 3.0 eV higher has a mean Kane energy of 1 eV. But absorption is strong just above that gap, so the transition across the least direct gap doesn't describe the edge.", "The polarisations' onsets lie close together: their spread, from where one reaches 1 per μm to where all do, is 0.03 eV.", "Up to 10 eV, the mean ε₂, smoothed by 0.1 eV, has peaks of 9.5 at 3.6 eV, 4.1 at 5.8 eV, 4.1 at 6.8 eV and 3.5 at 7.7 eV.", "The shift exceeds the gap that it corrects, so the strength of the absorption near the edge is uncertain.", "If this gap lies between the filled and the empty d levels of Cu, HSE06 may overstate it, since in pyrite it sets such levels over 1 eV farther apart than GW does (Zhang and Jiang, 2021, Front. Chem. 9, 747972). The onsets would then be too high, and the index too low.", "In hindsight, the test on AgO probably shows no error of HSE06's.", "The remaining notes are on the crystal's structure and ground state.", "The crystal lies 56 meV per atom above another structure of this formula, one from the Materials Project in space group P2_1/c too but with its atoms arranged differently."], "on_the_method": {"known_error": "In our test on pyrite, in which so large a shift was set by d levels, this method put the edge of absorption over 1 eV too high."}}, "run_times": {"this_property": ["HSE06 single point with band energies (12 atoms, 126 k-points, bands at 9 k-points): 15 s on 16 vCPUs (AMD EPYC).", "r²SCAN single point with independent-particle optics (12 atoms, 120 k-points, 60-point k-mesh for the optics, 82 bands, k·p interpolation between the k-points): 25 s on 4 vCPUs (Intel Xeon).", "r²SCAN single point with independent-particle optics (12 atoms, 120 k-points, 1 k-point for the optics, 16 empty bands): 14 s on 4 vCPUs (Intel Xeon).", "Together these used 6.6 vCPU-minutes."]}}